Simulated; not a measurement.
{"formula": "AlVO4", "space_group": "P2/c", "property": "spin–orbit splittings at the band edges", "method": {"name": "r²SCAN with spin–orbit coupling", "program": "dft", "known_error": "In our tests on 11 semiconductors with no atom heavier than tellurium, r²SCAN's split-off energies were typically 5% under the measured ones (in Carrier and Wei, arXiv:cond-mat/0403409), while its gaps are usually too narrow, and its spin splittings have had only one test against measurement (Sakano et al., arXiv:1205.3005)."}, "notes": ["The bands, and so the gap, were made self-consistent with spin–orbit coupling, with no atom moved.", "The crystal has an inversion, which with time reversal keeps every level twofold, so no band's spins are split.", "Coordinates of k are in the reciprocal axes of the conventional cell.", "The remaining notes are on the crystal's structure and ground state.", "The gap in r²SCAN is typically 20 to 30% too narrow, by our tests."], "caution": "The crystal's structure or ground state is in some doubt; see the notes after the results.", "structure": {"cell": {"a": 4.346, "b": 5.354, "c": 4.693, "beta": 90.03}, "sites": [["Al", "2e", 0, 0.1626, 0.25], ["V", "2f", 0.5, 0.6771, 0.25], ["O", "4g", 0.2325, 0.1203, 0.5881], ["O", "4g", 0.2721, 0.3807, 0.0736]], "relaxed_in": "r²SCAN", "starting_structure": "a guess, made by putting other elements into a known structure and scaling its cell"}, "values": {"r²SCAN_gap_without_the_coupling_eV": 1.79, "r²SCAN_gap_with_the_coupling_eV": 1.79, "valence_top_at": "Γ", "conduction_bottom_at": "zone-boundary point k = (0, 0.5, 0)", "valence_spin_splitting_meV": 0, "valence_spin_splitting_coefficient_α_eV_Å": 0, "conduction_spin_splitting_meV": 0, "conduction_spin_splitting_coefficient_α_eV_Å": 0}, "ground_state": {"method": "r²SCAN", "program": "dft", "energy_above_hull_meV_per_atom": 63, "magnetic_order": "none"}, "notes_on_the_results": {"notes": ["Without the coupling, neither edge is a threefold level that lies clear of the other bands, so no split-off energy is given.", "The remaining notes are on the crystal's structure and ground state.", "The crystal lies 63 meV per atom above another structure of this formula, one from the Materials Project in space group P-1."]}, "run_times": {"this_property": ["r²SCAN+SOC single point with band energies (12 atoms, 90 k-points, with a search for the band edges over many further k-points): 7 s on 16 vCPUs (AMD EPYC)."]}}